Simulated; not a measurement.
{"title": "Selective deposition: RuO₄ [ruthenium tetroxide] on a layer of the inhibitor tBuCOOH [pivalic acid] on bare TiN(100)", "layer": {"each_molecule_binds_by": "tBuCOOH → C₅H₉O₂* + ½ H₂", "molecules_in_the_full_cell": 7, "molecules_per_nm2": 3.9, "note": "The layer is taken as given here, whether or not it would form and last at a process's temperature."}, "notation": "A star marks what is bound to the surface, and an inhibitor's group is written as its formula in square brackets.", "series": [{"series": "Selective deposition: RuO₄ [ruthenium tetroxide] on a layer of tBuCOOH [pivalic acid] on each surface", "what_changes": "the surface"}, {"series": "Selective deposition: each precursor on a layer of tBuCOOH [pivalic acid] on bare TiN(100)", "what_changes": "the precursor"}, {"series": "Selective deposition: RuO₄ [ruthenium tetroxide] on a layer of each inhibitor on bare TiN(100)", "what_changes": "the inhibitor"}], "method": {"slab": "The slab was cut from the bulk crystal, with 4 atomic layers. The lowest 2 are held at the bulk's places. Its pattern was then repeated in a wider cell. Learned potentials proposed the layer's packing. For this record DFT relaxed all but the 80 held atoms of the slab's 272 (Ti₈₀C₃₅H₆₃N₈₀O₁₄), in a periodic cell of 13.36 by 13.36 Å at 90° (1.78 nm²) that is 27.5 Å high. Those atoms and that height are the full layer's.", "dft": "Plane-wave PAW DFT, with a cutoff of 540 eV (around which the plane waves fade out), a 2×2 mesh of k-points shifted from Γ by 0.5 and 0.5 of a step, Gaussian smearing of 0.2 eV and a dipole correction. Each gas is one molecule in a box, at the same cutoff. Structures were converged on r²SCAN+rVV10's own forces, to 0.05 eV/Å, or at worst 0.1, unless a doubt says otherwise, by our optimiser, in which a learned potential only chooses the next point. Each energy is then a single point with a search for lower electronic states, magnetic ones included. The values in optB88-vdW and rev-vdW-DF2 are such single points on r²SCAN+rVV10's structures, and not those methods' own minima or saddles.", "search": "The structures were proposed by the potential PET-MAD (PET-MAD-S 1.6, learned from r²SCAN without spin), with D3(BJ) added. For binding, the whole precursor was dropped on the layer from up to 40 starts, and the lowest were briefly annealed with the layer. A reaction's own start counts as bound too, unless the potential's way in to it has a hump that would hinder it. A lower start behind such a hump is noted, or listed as a reaction if it binds by over 1.8 eV. Each search's energies count from the lowest, in DFT, of a few forms of the layer alone, among them any lower one that it had itself made. These reactions were searched, unless a note says otherwise: the sort that is fastest on the clean face and up to two others, at the roomiest places that the layer leaves, and the likeliest of a few sorts of attack on the inhibitor. For each, the precursor was lowered into the layer from up to 40 starts, held with its bonds half made, and annealed. The lowest structures were climbed to saddles, or scanned along those bonds. Where the top was low, the precursor was also drawn back out by stages, to look for a higher point on its way in. DFT then converged the best path's top and its products, but didn't follow the path between them. A saddle has a negative curvature in DFT along the reacting bonds, and may have soft unstable motions besides. Where none was reached, the top is a structure that springs held, without the springs' energy, which can lie above or below the true saddle. Where the way in has a top too, the values are for the one whose free energy at 500 K is estimated to be higher, and each rate takes whichever is higher by its own method and temperature. A second learned potential also annealed some of the best structures, and its structure is used where DFT found that clearly lower. A lower pose or path, or another reaction altogether, may exist.", "states": "All of these are r²SCAN+rVV10's, unless a key names another method. An atom's number is its place in the cell, and a bonded neighbour is any atom within about 1.3 times the sum of the covalent radii, which at a saddle can be a mere contact. Energies count from the surface before the step, with any arriving gas far away. Atoms' moments are Hirshfeld's. The dipole is the whole cell's, and is positive where its positive end is on top. The room above a site is the mean distance to the inhibitors' nearest heavy atom from points 1.5, 3 and 4.5 Å above it, each counted up to 6 Å. Positions are those of the precursor and the atoms that hold it, with the vacuum along +z.", "rates": "Rates are by transition-state theory, from each named method's energies on r²SCAN+rVV10's structures, with a value for each temperature. The spread is the range of the methods' logarithms. rev-vdW-DF2 and optB88-vdW are close kin, so their agreement shows little. Gases are ideal, with their translation, rigid rotation, symmetry number and spin. Vibrations from the clean face are r²SCAN+rVV10's harmonic ones for the same sort of state without the inhibitor, so they leave out any entropy that crowding takes. Estimated vibrations come from a rule of ours, which turns a gas's rigid motions into soft vibrations and is fitted to calculated ones, so their prefactors are only typical ones. On 919 calculated states, most of them outside that fit, it misses the free energy's thermal part by 12% on average (about 13-fold in a rate at 280 °C), and by far more with bulky ligands, so it's shifted to match a like calculated state where there is one. Every site is taken to cover 0.2 nm², to match the calculated one, to ignore its neighbours and to trap each molecule that strikes it while it's empty. Desorption follows from that by detailed balance. “At once” marks a constant over kT/h, about 10¹³ s⁻¹, where this theory fails and no spread is given. A reaction's rate is how fast an unreacted site is converted for good, if that were its only reaction. A product can fall back until its by-product leaves, or until a further step uses it up, which is assumed to take a second. Only the time that a site spends unreacted is counted, so a rate can exceed that step's. A reaction with no barrier, whose product lies below the bound molecule, is taken straight from the gas, with no wait as that molecule, so its rate is an upper limit. The rate includes the wait for a molecule, so it can't exceed the collisions, and methods that all reach that limit may still differ on the barrier. Tunnelling, other conformers and a weakly bound molecule's free gliding are left out, so the spread isn't the whole error. These are single steps on an ideal face, and not rates of growth. An unbonded top on the way in has a loose molecule's estimate, plus 0.14 eV at 500 K, which is the mean excess of six such tops' own vibrations on oxides."}, "known_errors": ["This method's transition states missed our check against measurements: r²SCAN+rVV10 put 18 of 19, mostly of small molecules on silicon and metals, lower against the gas than experiments do, and was off by 0.38 eV on average (76% of their mean size, or 3.7 decades in a rate at 250 °C), and rev-vdW-DF2 by 0.30 eV (59%). A second check judged r²SCAN+rVV10's mean errors by pass marks that we fixed beforehand. Its measurements are mostly of small molecules, and its desorptions mostly of weakly bound ones, near 200 K. The 55 free-energy barriers to desorption from metals were 22% off, mostly too high, which passes, but is no better than guessing one value for all (rev-vdW-DF2 was 30% off, mostly too low, and misses). Without Au and Ag r²SCAN+rVV10's error is 32%, which would miss. The 31 on bare oxides and graphite were 18% off, which passes (rev-vdW-DF2 was 29% off, and misses). The 20 prefactors of desorption were 1.5 decades off, mostly too high, which only just passes, but is no better than guessing one value for all. The 16 free-energy barriers to a first reaction on metals were 26% off, mostly too low, which misses (rev-vdW-DF2 was 26% off, mostly too low, and misses). The 14 free-energy barriers to a layer's decomposition on metals were 51% off, mostly too high, which misses, and is no better than guessing one value for all (rev-vdW-DF2 was 50% off, and misses). The worst was four times too high, in a perfect layer that left its fragments no free site, and 3 more layers gave no value. The 10 chances that a precursor reacts at a collision were 4.2 decades off, too high in 8, which misses, and is no better than guessing one value for all (rev-vdW-DF2 was 4.0 decades off, too high in 8, and misses). About half of those references are our estimates from the dose that saturates a face, whereas the calculation is for its best site. The 12 chances that H₂ or CH₄ reacts at a collision with a metal were 1.6 decades off, too high in 12, which passes (rev-vdW-DF2 was 1.0 decades off, too high in 10, and passes). The 43 full layers' densities were 27% off, which misses. On metals the outcome was right for 42 of 43 molecules that react on heating, and 18 of 27 that leave whole, which misses. Another 5 of its slowest cases hadn't ended. No rate was checked for a precursor of Mo, Ru or Hf, on a native oxide, or for any precursor on a layer.", "The layer is one packing in a small periodic cell, on an ideal slab, and a missing molecule repeats in every cell. A real layer has a range of gaps, and boundaries and dirt, and can spread aside to make room. A co-reactant can also change it, as by hydrolysing a silane's remaining ligands. So these numbers don't say whether a real film grows. No barrier in a layer has been checked against a measurement.", "Forty cases on layers were searched again, from another seed and with twice the effort. In r²SCAN+rVV10, 76 bound states moved by 0.06 eV on average (5% of the binding), and three were lower by 0.2 to 0.9 eV. 126 reactions' tops moved by 0.15 eV (13% of their mean distance from the gas's level): 12 were lower by 0.2 to 1.3 eV, and 14 higher by 0.2 to 1.0. So the fastest rate at 250 °C moved over a hundredfold on 17 of 75 faces. Both searches share their potentials and their rules for sites, and can miss the same path.", "Outside the rates, energies are electronic ones, extrapolated to no smearing, with no zero-point, thermal or entropy terms and no spin–orbit coupling. They hold for this slab and coverage, and the slab's size wasn't varied for this case.", "These are calculated steps on ideal slabs, and no forecast of whether or where a film grows, even where the methods agree. A rule that we built on such steps called 22 of 50 published cases of selective deposition rightly (44%), where always saying “no selectivity” gets 25."], "on_the_full_layer": {"the_layer_alone": {"room_above_the_roomiest_site_Å": 2.4, "work_function_eV": 3.09, "dipole_e_Å": -0.58}, "binding": {"doubts": ["Some of these results are doubtful; see the notes after them."], "value": {"quantity": "adsorption energy of the whole precursor, which is negative where it binds", "eV": {"r²SCAN+rVV10": -1.09, "optB88-vdW": -1.06, "rev-vdW-DF2": -0.89}, "agreement": "The slab's 3 methods with dispersion agree on the sign, and span 0.20 eV, or 18% of r²SCAN+rVV10's value."}, "held_by": "the charge that it has traded with the surface, with no bond or hydrogen bond, going by distances", "shortest_distances_Å": {"its O to an inhibitor's H": 2.37}, "height_of_its_Ru_above_the_undisturbed_layer's_highest_heavy_atom_Å": 2.5, "bader_charge_of_the_bound_molecule_e": -0.56, "notes": ["optB88-vdW's values are less sure, since the program warned of the bound precursor (density in vacuum).", "rev-vdW-DF2's values are less sure, since the program warned of the bound precursor (density in vacuum)."], "notes_on_the_results": {"doubts": ["The bound precursor is partly or wholly an ion, with no bond to the face or the layer. Such ions repel, so this binding holds only for about one to a cell, and doesn't show that they would fill the sites. No hybrid checked that transfer of charge, which semilocal functionals tend to overstate.", "The search met a form of the layer that lies 0.20 eV below the one that it was given, and its energies count from that.", "The program warned of the electronic state or energy of the bound precursor (density in vacuum)."]}}, "reactions": [{"sort": "scission of its Ru–O bond", "equation": "RuO₄ → RuO₃* + O*"}, {"sort": "an attack at a C–H bond of the inhibitor's, whose carbon is bonded to C", "equation": "[C₅H₈O₂]H* + RuO₄ → [C₅H₈O₂]ORuO₂(OH)*"}], "note_on_the_rates": "They have each molecule wait as the bound ion, whose coverage isn't known. For the gas meeting an empty site, which is an upper limit, the fastest has a log10 rate of -2.5 per site per second at 150 °C in r²SCAN+rVV10.", "rates": {"celsius": [150, 250, 350], "gas_pressure_Pa": 10, "log10_collisions_with_a_site_per_second": [4.3, 4.3, 4.2], "the_whole_molecule": {"vibrations": "estimated", "entropy_of_adsorption_J_per_mol_K_at_250_C_and_1_bar": -141, "desorption": {"log10_prefactor_per_second_at_250_C": 15.4, "arrhenius_activation_energy_eV_at_250_C": {"r²SCAN+rVV10": 0.98, "rev-vdW-DF2": 0.78, "optB88-vdW": 0.94}, "log10_rate_constant_per_second": {"r²SCAN+rVV10": [3.7, 6.0, 7.5], "rev-vdW-DF2": [6.1, 7.9, 9.1], "optB88-vdW": [4.2, 6.3, 7.8], "spread": [2.4, 1.9, 1.6]}}, "log10_share_of_sites_taken_if_it_did_not_react": {"r²SCAN+rVV10": [-0.1, -1.7, -3.2], "rev-vdW-DF2": [-1.8, -3.6, -4.9], "optB88-vdW": [-0.2, -2.1, -3.5], "spread": [1.7, 1.9, 1.7]}}, "reactions": [{"equation": "RuO₄ → RuO₃* + O*"}, {"equation": "[C₅H₈O₂]H* + RuO₄ → [C₅H₈O₂]ORuO₂(OH)*, where the inhibitor's group is in square brackets", "vibrations": "estimated", "over_its_transition_state_from_the_bound_molecule": {"log10_prefactor_per_second_at_250_C": 10.8, "log10_rate_constant_per_second": {"r²SCAN+rVV10": [-6.8, -3.5, -1.2], "rev-vdW-DF2": [-6.5, -3.2, -0.9], "optB88-vdW": [-7.1, -3.7, -1.4], "spread": [0.6, 0.5, 0.5]}}, "log10_rate_per_site_per_second_if_it_were_the_only_reaction": {"r²SCAN+rVV10": [-6.9, -5.2, -4.5], "rev-vdW-DF2": [-8.3, -6.9, -7.0], "optB88-vdW": [-7.3, -5.8, -5.9], "spread": [1.4, 1.7, 2.5]}}]}}, "on_the_layer_with_one_molecule_missing": {"doubts": ["Some of these results are doubtful; see the notes after them."], "the_layer_alone": {"room_above_the_roomiest_site_Å": 2.4, "work_function_eV": 3.04, "dipole_e_Å": -0.53}, "binding": {"doubts": ["Some of these results are doubtful; see the notes after them."], "value": {"quantity": "adsorption energy of the whole precursor, which is negative where it binds", "eV": {"r²SCAN+rVV10": -4.73, "optB88-vdW": -3.98, "rev-vdW-DF2": -3.55}, "agreement": "The slab's 3 methods with dispersion agree on the sign, and span 1.18 eV, or 25% of r²SCAN+rVV10's value."}, "held_by": "bonding of its O to the face's Ti", "shortest_distances_Å": {"its O to the face's Ti": 1.78}, "height_of_its_Ru_above_the_undisturbed_layer's_highest_heavy_atom_Å": -1.5, "bader_charge_of_the_bound_molecule_e": -1.67, "notes": ["optB88-vdW's values are less sure, since the program warned of the bound precursor and the layer alone (density in vacuum).", "rev-vdW-DF2's values are less sure, since the program warned of the bound precursor and the layer alone (density in vacuum)."], "notes_on_the_results": {"doubts": ["The program warned of the electronic state or energy of the bound precursor (density in vacuum)."]}}, "reactions": [{"sort": "scission of its Ru–O bond", "equation": "RuO₄ → RuO₃* + O*", "outcome": "Its products didn't keep their bonds as DFT relaxed them."}, {"sort": "the reaction of a pose as DFT relaxed it", "equation": "RuO₄ → its products* (Ru–O parted)", "outcome": "A pose that the learned potential had reached from the gas, with springs keeping the precursor whole, reacted as DFT relaxed it. No barrier before that pose was searched for.", "doubts": ["Some of these results are doubtful; see the notes after them."], "values": [{"quantity": "reaction energy with all the products on the surface, from the layer and the gas apart", "eV": {"r²SCAN+rVV10": -8.24, "optB88-vdW": -7.18, "rev-vdW-DF2": -6.69}, "agreement": "The slab's 3 methods with dispersion agree on the sign, and span 1.55 eV, or 19% of r²SCAN+rVV10's value."}], "notes": ["optB88-vdW's values are less sure, since the program warned of the products on the surface and the layer alone (density in vacuum).", "rev-vdW-DF2's values are less sure, since the program warned of the products on the surface and the layer alone (density in vacuum)."], "states": [{"state": "the products on the surface", "energy_eV": -8.24, "height_of_its_Ru_above_the_undisturbed_layer's_highest_heavy_atom_Å": -3.0, "bonded_neighbours_Å": {"Ru257": "N147 1.98, O259 2.01, O260 2.02, O258 2.06, O261 2.06"}, "bader_charges_e": {"Ru257": 1.25}, "work_function_eV": 3.62, "dipole_e_Å": -1.13}], "positions_Å": {"the products on the surface": "Ti128 -0.05 6.68 12.65; Ti129 2.68 8.07 12.64; Ti134 1.31 3.98 12.63; Ti135 4.06 5.30 12.64; N147 2.02 6.02 12.28; Ru257 1.84 5.89 14.24; O258 3.79 5.26 14.34; O259 1.22 3.99 14.38; O260 -0.06 6.57 14.40; O261 2.56 7.82 14.35"}, "notes_on_the_results": {"doubts": ["The program warned of the electronic state or energy of the products on the surface (density in vacuum)."]}}], "not_searched": ["No further reaction was searched, since in the learned potential the precursor reacts freely with the face itself."], "note_on_the_rates": "The bound precursor hardly leaves at these temperatures, so its metal is taken up however slowly it then reacts.", "rates": {"celsius": [150, 250, 350], "gas_pressure_Pa": 10, "log10_collisions_with_a_site_per_second": [4.3, 4.3, 4.2], "the_whole_molecule": {"vibrations": "estimated", "entropy_of_adsorption_J_per_mol_K_at_250_C_and_1_bar": -187, "desorption": {"log10_prefactor_per_second_at_250_C": 17.8, "arrhenius_activation_energy_eV_at_250_C": {"r²SCAN+rVV10": 4.7, "rev-vdW-DF2": 3.53, "optB88-vdW": 3.95}, "log10_rate_constant_per_second": {"r²SCAN+rVV10": [-38.2, -27.5, -20.2], "rev-vdW-DF2": [-24.2, -16.2, -10.8], "optB88-vdW": [-29.3, -20.3, -14.2], "spread": [14.0, 11.3, 9.4]}}, "log10_share_of_sites_taken_if_it_did_not_react": {"r²SCAN+rVV10": [0.0, 0.0, 0.0], "rev-vdW-DF2": [0.0, 0.0, 0.0], "optB88-vdW": [0.0, 0.0, 0.0], "spread": [0.0, 0.0, 0.0]}}, "reactions": [{"equation": "RuO₄ → its products* (Ru–O parted)", "note": "No barrier was found on the path to its product, so its rate is an upper limit.", "vibrations": "estimated", "log10_chance_that_a_colliding_molecule_reacts_before_it_leaves": {"r²SCAN+rVV10": [0.0, 0.0, 0.0], "rev-vdW-DF2": [0.0, 0.0, 0.0], "optB88-vdW": [0.0, 0.0, 0.0], "spread": [0.0, 0.0, 0.0]}, "log10_rate_per_site_per_second": {"r²SCAN+rVV10": [4.3, 4.3, 4.2], "rev-vdW-DF2": [4.3, 4.3, 4.2], "optB88-vdW": [4.3, 4.3, 4.2], "spread": [0.0, 0.0, 0.0]}}]}, "notes_on_the_results": {"doubts": ["The program warned of the electronic state or energy of the layer alone (density in vacuum)."]}}, "run_times": ["annealing of the layer with the learned potential PET-MAD and D3(BJ), 2 runs (256 to 272 atoms): 2,436 to 3,115 s each on 16 vCPUs (AMD EPYC).", "search for the precursor's poses on the layer with the learned potential PET-MAD and D3(BJ), 2 runs (261 to 277 atoms): 1,866 to 2,339 s each on 16 vCPUs (AMD EPYC, Intel Xeon).", "search for the precursor's reaction in the layer with the learned potential PET-MAD and D3(BJ), 3 runs (261 to 277 atoms): 4,389 to 9,856 s each on 16 vCPUs (AMD EPYC, Intel Xeon).", "r²SCAN+rVV10 relaxation of a molecule in the DFT code, with the learned potential PET-MAD choosing the steps (5 atoms): 27 s on 8 vCPUs (AMD EPYC).", "r²SCAN+rVV10 single point of a molecule in the DFT code, with a search for lower electronic states (5 atoms): 35 s on 8 vCPUs (AMD EPYC).", "r²SCAN+rVV10 relaxation, with the learned potential PET-MAD choosing the steps, 16 runs (256 to 277 atoms): 98 to 2,727 s each on 16 vCPUs (AMD EPYC, Intel Xeon).", "anneals by molecular dynamics, and relaxations with a learned potential, and not DFT, 5 runs (261 to 277 atoms): 151 to 204 s each on one shared H100.", "r²SCAN+rVV10 single point, with a search for lower electronic states, 10 runs (256 to 277 atoms): 1,631 to 7,086 s each on 16 vCPUs (AMD EPYC, Intel Xeon).", "r²SCAN+rVV10 search for a saddle in the DFT code, with the learned potential PET-MAD choosing the steps, 3 runs (277 atoms): 969 to 2,623 s each on 16 vCPUs (AMD EPYC).", "r²SCAN+rVV10 held relaxation, with the learned potential PET-MAD choosing the steps (277 atoms): 370 s on 16 vCPUs (AMD EPYC).", "r²SCAN+rVV10 held relaxation, with the learned potential PET-MAD choosing the steps (277 atoms): 1,095 s on 32 vCPUs (Intel Xeon).", "r²SCAN+rVV10 single point, with a search for lower electronic states, 3 runs (261 to 277 atoms): 675 to 1,067 s each on 32 vCPUs (AMD EPYC, Intel Xeon).", "r²SCAN+rVV10 search for a saddle in the DFT code, with the learned potential PET-MAD choosing the steps (277 atoms): 2,279 s on 32 vCPUs (Intel Xeon).", "rev-vdW-DF2 single point, with a search for lower electronic states, 5 runs (256 to 277 atoms): 374 to 1,259 s each on 16 vCPUs (AMD EPYC, Intel Xeon).", "optB88-vdW single point, with a search for lower electronic states, 4 runs (256 to 277 atoms): 527 to 2,554 s each on 16 vCPUs (AMD EPYC, Intel Xeon).", "rev-vdW-DF2 single point of a molecule in the DFT code, with a search for lower electronic states (5 atoms): 14 s on 8 vCPUs (AMD EPYC).", "optB88-vdW single point of a molecule in the DFT code, with a search for lower electronic states (5 atoms): 13 s on 8 vCPUs (AMD EPYC).", "rev-vdW-DF2 single point, with a search for lower electronic states, 5 runs (261 to 277 atoms): 361 to 1,257 s each on 32 vCPUs (AMD EPYC, Intel Xeon).", "optB88-vdW single point, with a search for lower electronic states, 6 runs (261 to 277 atoms): 481 to 1,353 s each on 32 vCPUs (AMD EPYC, Intel Xeon).", "r²SCAN+rVV10 relaxation, with the learned potential PET-MAD choosing the steps (261 atoms): 750 s on 32 vCPUs (AMD EPYC).", "a run of the DFT code that needed more memory (261 atoms): 866 s on 16 vCPUs (AMD EPYC)."]}